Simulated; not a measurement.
{"step": "Si2H6* → SiH3SiH2* + H*", "covered_by": "O*, 9 in the cell, or 8.0 a nm²", "face": "Mo(110)", "about": "Part of a network of reactions for the thermal atomic layer deposition of Mo on itself. The slab was cut from the crystal at rev-vdW-DF2's lattice (a = 3.149 Å), and is 6.7 Å thick, with its lowest 50% of atoms held. In rev-vdW-DF2's tests of this slab with Cl, CO and an adatom, a finer k-mesh than the energies' moved an energy of adsorption by up to 0.03 eV (1.5%), a wider cell (where the site was the same) by 0.02 eV (0.8%), and more held layers by 0.02 eV (0.9%), where the percentages are of those energies' mean size. ", "method": "Plane-wave PAW DFT in our DFT code. rev-vdW-DF2 made the structures and vibrations, from starts that learned potentials proposed, and r²SCAN+rVV10, optB88-vdW and RPBE are single points on those structures. optB88-vdW is close kin to rev-vdW-DF2, so their agreement shows little. RPBE has no dispersion, so it binds large fragments too weakly, to the slab and to each other. A star marks what is adsorbed. Energies are electronic, with no zero-point energy unless they say so. PET-MAD ran with D3 dispersion. The slab is Mo64, with its lowest 32 atoms held, in a cell of 1.12 nm² by 22.5 Å, with a dipole correction. Its k-mesh is 2×2 shifted for structures and 3×3 for energies, which are extrapolated from a Gaussian smearing of 0.2 eV. Each energy had a search for lower electronic states. rev-vdW-DF2's also tested for a magnet, and the other methods have spin only where it found one. In a bond or a structure the slab's atoms are marked (s) and the layer's (l), and z is from the slab's highest atom under the layer alone. Atoms count as bonded within 1.22 times the sum of their covalent radii plus 0.1 Å, and hollows of different stacking aren't told apart. Wavenumbers are with the slab held still, so by the reduced mass the stretch of a bond to one of its atoms is too low, by up to about half where that atom is much the lighter. The layer is held still too, so the stretch of a heavy atom's bond to one of its light atoms can be several times too low. The layer's copies are spectators, and whatever the equation names is added to them. Every structure has that same count, which stay whole on the slab but are arranged anew, and its energy is taken against the layer alone, as its own search arranged it, which needn't be the lowest way. What is added can squeeze the spectators into the rest of a small cell, which can cost more than on a wide face at this coverage. Only a metal atom that is added, bare or in a complex, may bond to spectators, and not if one of its ligands is their like. Any other bond to one counts as another species, and so as another step. Whether such a layer would form, or last at a process's temperature, isn't tested here. Each reactant and product is at its lowest found, in a cell of its own with the whole layer. But Si2H6* was sought by landing the free molecule, so a lower form may lie behind a barrier. A path may pass through such a form, and the values still count from the given one.", "the_layer_alone_in_rev-vdW-DF2": {"copies_by_their_bonds": {"O to 3 Mo": 9}}, "search": "The learned potential PET-MAD began 18 scans and 40 guesses with the bonds half made, tried tops in 48 further arrangements of the spectators, and refined the lowest. DFT tried 3 of its lowest paths, and a lower one may exist. Moves between sites, of the spectators too, are taken to be faster than the step.", "known_errors": ["Against 15 barriers of small molecules on Ru, Rh, Ir and NiAl, derived from measurements (three are those of functionals that match molecular beams, one of them RPBE), the mean absolute error was 0.41 eV (46% of the mean size) in rev-vdW-DF2, 0.50 (55%) in r²SCAN+rVV10, 0.35 (39%) in optB88-vdW and 0.16 (18%) in RPBE. On average rev-vdW-DF2 put the 7 from the gas 0.56 eV (77%) too low, the 5 splittings on the surface 0.29 eV (31%) too low and the 3 recombinations 0.28 eV (22%) too high. In rev-vdW-DF2, 29 differences between them of over 0.2 eV (0.87 on average) were 58% off, and 86% had the right sign. So rev-vdW-DF2 missed our pass mark (0.2 eV and 25%, with differences under 50% off and 85% right in sign). RPBE met it. Trends between faces are barely tested. No measured case had a halogen, a precursor or a large ligand, or was on Mo or a silicide.", "That check is of clean faces. Among spectators only two values were checked, water's binding among O on Ru and CO's barrier to burning among O on Rh (with 0.44 of a layer, against the measured 0.5), and the mean absolute error was 0.18 eV (20% of the mean size) in rev-vdW-DF2, 0.33 (37%) in r²SCAN+rVV10, 0.18 (21%) in optB88-vdW and 0.27 (30%) in RPBE. These are too few for a pass.", "A lower arrangement may exist. A fragment that is no step's reactant has seldom had such a start.", "Of 161 random states and tops on covered faces, a search twice as long from another seed found one lower by over 0.1 eV for 29 (18%), by 1.12 eV at most, and only a higher one for 25. It found one for 1 of the 2 that had none.", "In 14 random cases with no spin in the narrower cells, VASP's r²SCAN+rVV10 gave the saddles' heights over their two ends within 0.008 eV of this program's on average (1.0% of their mean size), and 0.04 eV at worst."], "outcome": "The top is a saddle that was converged on DFT's forces, with a negative curvature along its mode. DFT relaxations from its two sides gave the structures before and after it. Those could stop at 0.05 eV/Å, so either may be a shelf and no true minimum.", "top_above_the_reactants_eV": {"covered": {"rev-vdW-DF2": 0.03, "r²SCAN+rVV10": 0.02, "optB88-vdW": 0.06, "RPBE": 0.04, "range": "0.04 eV, of values near zero (0.04 eV without RPBE)"}}, "top_above_the_free_molecule_eV": {"covered": {"rev-vdW-DF2": -2.29, "r²SCAN+rVV10": -2.64, "optB88-vdW": -1.85, "RPBE": -1.02, "range": "1.62 eV, 83% of their mean size (0.79 eV without RPBE)", "signs": "agree"}}, "top_above_the_products_eV": {"covered": {"rev-vdW-DF2": 0.32, "r²SCAN+rVV10": 0.36, "optB88-vdW": 0.34, "RPBE": 0.31, "range": "0.05 eV, 15% of their mean size (0.04 eV without RPBE)"}}, "entrance": "PET-MAD pressed the molecule through the layer onto the slab and lifted it off in several ways, and DFT relaxed only the highest point of the lowest one or two, with the height of its centre held and springs that keep its bonds from stretching far, which can raise it. A point whose layer then moved by over 0.8 Å is passed over, so the easiest way in may be lower. It lay 2.7 Å from the slab, and at -0.31 eV against the free molecule in rev-vdW-DF2. So no clear barrier over the gas was seen, but the potential may hide one further in.", "rates": {"about": "By transition-state theory, at kT/h over the highest in free energy of the top and the two sides, with no tunnelling, diffusion or count of equivalent paths. Where two fragments meet, a constant is per site, and is to be multiplied by both coverages. The adsorbate's atoms vibrate harmonically on a rigid slab, with imaginary modes and those under 50 cm⁻¹ raised to that, which understates the entropy of what is loosely bound. They leave out the layer's own vibrations and the entropy of its arrangements.", "°C": [200, 300, 400], "forward": {"rev-vdW-DF2_zero_point_change_to_the_top_eV": -0.03, "rev-vdW-DF2_prefactor_over_the_top_at_300_°C_per_s": "5.1e+12", "log10_rate_constant_per_s": {"rev-vdW-DF2": [12.6, 12.7, 12.7], "r²SCAN+rVV10": [12.7, 12.7, 12.8], "optB88-vdW": [12.4, 12.4, 12.5], "RPBE": [12.6, 12.6, 12.7], "range": [0.3, 0.3, 0.3], "range_without_RPBE": [0.3, 0.3, 0.3]}}, "backward": {"rev-vdW-DF2_zero_point_change_to_the_top_eV": -0.01, "rev-vdW-DF2_prefactor_over_the_top_at_300_°C_per_s": "5.4e+12", "log10_rate_constant_per_s": {"rev-vdW-DF2": [9.4, 10.0, 10.4], "r²SCAN+rVV10": [9.0, 9.7, 10.2], "optB88-vdW": [9.2, 9.9, 10.3], "RPBE": [9.5, 10.1, 10.5], "range": [0.5, 0.4, 0.3], "range_without_RPBE": [0.4, 0.3, 0.2]}}, "from_the_gas": {"about": "Of an ideal gas that is trapped at every collision, and then either leaves or takes this step, on 15 sites a nm². It assumes a free way to where the path begins, which may be a ready hole in the layer, so the real chance may be orders of magnitude lower.", "collisions_per_site_and_s_at_10_Pa": [10000.0, 9300.0, 8600.0], "log10_chance_per_collision_if_the_way_in_is_free": {"rev-vdW-DF2": [0.0, 0.0, 0.0], "r²SCAN+rVV10": [0.0, 0.0, 0.0], "optB88-vdW": [0.0, 0.0, 0.0], "RPBE": [0.0, 0.0, 0.0], "range": [0.0, 0.0, 0.0], "range_without_RPBE": [0.0, 0.0, 0.0]}}}, "in_rev-vdW-DF2": {"apart": {"Si2H6*": "Si to 3 Mo (×2); H to 1 Mo (×4)", "H*": "H to 3 Mo", "SiH3SiH2*": "Si to 3 Mo (×2); H to 1 Mo (×3)"}, "along_the_path": {"before": {"eV_against_the_top_on_the_structures_mesh": -0.03, "parting_Si5–H8_Å": 1.61, "bonded": "Si to 3 Mo (×2); H to 1 Mo (×4)"}, "top": {"eV_against_the_top_on_the_structures_mesh": 0.0, "parting_Si5–H8_Å": 1.72, "bonded": "Si to 3 Mo (×2); H to 1 Mo (×4)"}, "after": {"eV_against_the_top_on_the_structures_mesh": -0.14, "parting_Si5–H8_Å": 2.35, "bonded": "Si to 3 Mo; H to 1 Mo (×3); Si to 4 Mo; H to 3 Mo"}}, "at_the_top": {"bonds_to_the_slab_Å": {"Si1–Mo(s)": [2.51, 2.54, 2.72], "H2–Mo(s)": [1.88], "H4–Mo(s)": [1.95], "Si5–Mo(s)": [2.51, 2.52, 2.59], "H6–Mo(s)": [1.85], "H8–Mo(s)": [1.81]}, "own_bonds_Å": {"Si1–H2": 1.66, "Si1–H3": 1.49, "Si1–H4": 1.6, "Si1–Si5": 2.85, "Si5–H6": 1.74, "Si5–H7": 1.49, "Si5–H8": 1.72}, "bader_charge_e": -0.71, "bader_charges_e": {"Si1": 1.41, "H2": -0.55, "H3": -0.6, "H4": -0.57, "Si5": 1.16, "H6": -0.49, "H7": -0.59, "H8": -0.47}, "work_function_eV": {"the_layer_alone": 5.43, "with_it": 5.38}, "wavenumbers_cm-1": "139i 177 195 241 249 319 346 393 500 536 543 584 617 649 938 1132 1171 1247 1425 1448 1516 1617 2138 2146", "to_the_nearest_spectators_Å": ["H8–O(l) 2.31", "H4–O(l) 2.36", "H2–O(l) 2.64"], "structure_Å": "Si1 0.00 0.00 1.80; H2 0.06 -1.65 1.61; H3 -0.24 -0.02 3.28; H4 1.55 0.43 1.81; Si5 -0.78 2.74 1.71; H6 -2.18 3.76 1.58; H7 -0.72 2.72 3.20; H8 0.05 4.24 1.53; Mo(s) -1.03 1.10 -0.20; Mo(s) -0.14 -1.49 -0.25; Mo(s) 1.67 1.16 0.00; Mo(s) -2.02 3.68 -0.27; Mo(s) 0.79 3.80 -0.07; O(l) 2.30 4.56 1.10; O(l) 3.16 2.01 1.12; O(l) 2.19 -3.09 1.03"}}, "doubts": ["Some of these results are doubtful; see the notes after them."], "notes_on_the_results": {"doubts": ["In rev-vdW-DF2 2 of 6 starts of Si2H6* didn't stay as they were. The lowest of those became SiH3SiH2* + H*, 0.58 eV above the given state, which may be short-lived.", "On PET-MAD 33 of 56 starts of Si2H6* broke up, so it may split where it reaches the slab, as most of those starts put it in a ready hole in the layer. Its state is only the lowest that stayed whole."]}, "run_times": ["a search for a fragment's layers with the learned potential PET-MAD (89 atoms): 1,288 s on 16 vCPUs (AMD EPYC).", "anneals by molecular dynamics, and relaxations with a learned potential, and not DFT (73 atoms): 126 s on one shared H100.", "relaxations with a learned potential, and not DFT (73 atoms): 1 s on one shared H100.", "rev-vdW-DF2 relaxation of a slab in our DFT code, 5 runs (73 atoms): 36 to 113 s each on 16 vCPUs (AMD EPYC).", "rev-vdW-DF2 single point on a slab in our DFT code, with a search for lower electronic states, 3 runs (73 to 81 atoms): 18 to 367 s each on 16 vCPUs (AMD EPYC).", "a search for a fragment's poses with the learned potential PET-MAD (72 atoms): 119 s on 16 vCPUs (AMD EPYC).", "a search for a fragment's poses among spectators with the learned potential PET-MAD (81 atoms): 454 s on 16 vCPUs (Intel Xeon).", "a search for a step's saddles with the learned potential PET-MAD (81 atoms): 1,225 s on 16 vCPUs (Intel Xeon).", "rev-vdW-DF2 search for a saddle and its ends in our DFT code, with the learned potential PET-MAD choosing the steps (81 atoms): 555 s on 16 vCPUs (AMD EPYC).", "r²SCAN+rVV10 single point on a slab in our DFT code, with a search for lower electronic states, 2 runs (73 to 81 atoms): 95 to 355 s each on 16 vCPUs (AMD EPYC, Intel Xeon).", "optB88-vdW single point on a slab in our DFT code, with a search for lower electronic states, 2 runs (73 to 81 atoms): 32 to 36 s each on 16 vCPUs (AMD EPYC).", "RPBE single point on a slab in our DFT code, with a search for lower electronic states, 2 runs (73 to 81 atoms): 32 to 50 s each on 16 vCPUs (AMD EPYC).", "rev-vdW-DF2 force constants of an adsorbate by finite differences in our DFT code, 2 runs (81 atoms): 310 to 321 s each on 16 vCPUs (AMD EPYC)."]}